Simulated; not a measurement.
{"formula": "Cs3PdBr5", "space_group": "P4/mbm", "property": "relaxed structure and formation energy", "method": {"name": "r²SCAN+rVV10", "program": "dft"}, "notes": ["A learned potential took the relaxation's first steps, and DFT finished it. No distortion of lower symmetry was looked for, except any that an order of spins or orbitals brings, so the crystal may be unstable against one.", "The hull is built from a list of measured and predicted phases of these elements, in the same method. Most of those were relaxed by a learned potential and then loosely by DFT, which in a few left the potential's cell as it was.", "In our tests the cohesive energies of 22 transition metals missed by 0.4 eV per atom on average, and a compound carries its elements' errors in proportion.", "A label such as Cs1 counts that element's sites, in the structure's order.", "The formation energy is relative to bcc Cs, fcc Pd (ferromagnetic in r²SCAN+rVV10, unlike the real metal; the moments lower that metal by about 10 meV per Pd atom) and solid Br₂.", "Our list of phases has no other structure of this formula, so none was compared.", "In our tests on compounds of Rh, Ir, Pd, Pt or Au with oxygen or a halogen, the gap in r²SCAN+rVV10 was typically 30 to 50% narrower than HSE06's, which may itself be too wide."], "values": {"formation_energy_eV_per_atom": -1.509, "energy_above_hull_meV_per_atom": 26, "cohesive_energy_eV_per_atom": 3.09, "band_gap_eV": 1.86, "gap_is_direct": false, "least_direct_gap_eV": 1.9, "density_g_per_cm3": 4.33, "volume_Å3_per_atom": 38.53, "magnetic_order": "none", "dimensions_of_bonding": 3, "is_polar": false, "nearest_neighbours_Å": {"Pd–Br": 2.45, "Cs–Br": 3.47}, "neighbours": {"Cs1": "10 Br (8 at 3.97 and 2 at 4.05 Å)", "Cs2": "8 Br (2 at 3.47, 2 at 3.55 and 4 at 3.64 Å)", "Pd": "4 Br at 2.45 Å [PdBr₄ square]", "Br1": "6 Cs (4 at 3.47 and 2 at 4.05 Å)", "Br2": "1 Pd at 2.45 Å and 5 Cs (1 at 3.55, 2 at 3.64 and 2 at 3.97 Å)"}, "lowest_mixture_of_other_formulas": [{"formula": "CsPdBr3", "space_group": "Pm-3m", "share_of_atoms": 0.556, "formation_energy_eV_per_atom": -1.116, "structure_is_from": "the Materials Project"}, {"formula": "CsBr", "space_group": "Pm-3m", "share_of_atoms": 0.444, "formation_energy_eV_per_atom": -2.06, "structure_is_from": "the Materials Project"}], "energy_above_that_mixture_meV_per_atom": 26}, "structure": {"cell": {"a": 9.251, "c": 8.104}, "sites": [["Cs", "2a", 0, 0, 0], ["Cs", "4h", 0.1625, 0.6625, 0.5], ["Pd", "2d", 0, 0.5, 0], ["Br", "2b", 0, 0, 0.5], ["Br", "8k", 0.3645, 0.8645, 0.2084]], "relaxed_in": "r²SCAN+rVV10", "before_relaxation": {"source": "a calculated one from the Alexandria database", "space_group": "P4/mbm", "cell": {"a": 9.677, "c": 8.214}, "sites": [["Cs", "2a", 0, 0, 0], ["Cs", "4h", 0.1676, 0.6676, 0.5], ["Pd", "2d", 0, 0.5, 0], ["Br", "2b", 0, 0, 0.5], ["Br", "8k", 0.3705, 0.8705, 0.2095]]}}, "notes_on_the_results": {"notes": ["The relaxed crystal is itself among the listed phases, one from Alexandria.", "No moments survive from a start with parallel spins.", "The band gap is indirect, from M to a point near k = (0.37, 0.3, 0.5). The least direct gap lies at a point near k = (0.2, 0.2, 0.4). Here k is in the reciprocal axes of the conventional cell."], "on_the_method": {"known_error": "On compounds with a large volume per atom in our tests, it missed measured formation enthalpies by 0.06 eV per atom and volumes by 1.7% on average. Its competing phases and elements may have used any of our builds. Put on one zero, their energies agreed within 0.13 meV per atom in nine of ten, but about one magnetic run in fifty ended in another state."}}, "run_times": {"relaxation_and_ground_state": ["The learned potential PET-MAD, first guess at the structure, which DFT may not use (18 atoms): 12 s on 4 vCPUs (AMD EPYC).", "r²SCAN+rVV10 single point (18 atoms, 3×3×3 k-mesh, spin-polarised): 37 s on 4 vCPUs (Intel Xeon).", "r²SCAN+rVV10 relaxation, 2 runs (18 atoms): 9 s (54 k-points, 2 steps) and 10 s (3×3×3 k-mesh, 6 steps) on 16 vCPUs (AMD EPYC).", "r²SCAN+rVV10 single point with band energies, 2 runs (18 atoms, 3×3×3 k-mesh): 12 s (bands at 53 k-points) and 21 s (bands at 96 k-points) on 16 vCPUs (AMD EPYC).", "Together these used 17 vCPU-minutes."]}}